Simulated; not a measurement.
{"formula": "Cu4Au", "space_group": "I4/m", "property": "electric field gradients and quadrupole couplings", "method": {"name": "r²SCAN", "program": "dft", "known_error": "These runs use's own PAW data, which differ from the ground state's."}, "notes": ["The gradients are for atoms at rest. Vzz is the tensor's principal value of largest size. A coupling is the size of eQVzz/h, for the isotope's tabulated quadrupole moment Q (Stone, IAEA, INDC(NDS)-0833, 2021).", "Spin–orbit coupling is left out, which can move the gradients at and beside Au. In our tests it moved some heavy elements' by next to nothing, and Bi's in Bi₂Se₃ by over half."], "caution": "Some of these results are doubtful; see the notes after them.", "values": {"sites": {"Cu": {"Vzz_1e21_V_per_m2": 0.73, "asymmetry": 0.73, "isotope": "63Cu", "quadrupole_coupling_size_MHz": 3.87, "highest_NQR_line_MHz": 2.1}, "Au": {"Vzz_1e21_V_per_m2": 2.98, "asymmetry": 0.0, "Vzz_axis": "along c", "isotope": "197Au", "quadrupole_coupling_size_MHz": 39.4, "highest_NQR_line_MHz": 19.7}}}, "structure": {"cell": {"a": 5.894, "c": 3.669}, "sites": [["Cu", "8h", 0.1926, 0.4042, 0], ["Au", "2a", 0, 0, 0]], "relaxed_in": "r²SCAN", "starting_structure": "a calculated one from the Alexandria database"}, "ground_state": {"method": "r²SCAN", "program": "dft", "energy_above_hull_meV_per_atom": 10, "magnetic_order": "none"}, "notes_on_the_results": {"notes": ["By Löwdin's projections in the DFT code, Au's d orbitals hold 9.75 electrons, and dxy + dx²−y² − (dxz + dyz)/2 − dz² is 0.00, with z along the axis of Vzz. These counts move charge from anions to cations, so they compare only between sites with like neighbours, and to about 0.03 electron. A positive imbalance makes Vzz more positive, but uneven p orbitals, which aren't counted, often outweigh it.", "The gradient at Au is less sure than the known error says. Those of linear gold(I) were 11 to 38% too small, and those of square-planar gold(III) up to 1.9 mm/s off, most of all where the measured one is near zero.", "At Cu, a coarser mesh of k-points may change the gradient by up to a quarter, or by 0.04 × 10²¹ V/m² where it is small."]}, "run_times": {"this_property": ["r²SCAN single point with electric field gradients (5 atoms, 6,000 k-points): 1.7 min on 4 vCPUs (Intel Xeon).", "r²SCAN single point with electric field gradients on a coarser k-mesh as a check (5 atoms, 2,916 k-points): 36 s on 4 vCPUs (Intel Xeon).", "r²SCAN single point (5 atoms, 1,296 k-points): 18 s on 4 vCPUs (AMD EPYC).", "Together these used 10 vCPU-minutes."]}}